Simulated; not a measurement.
{"formula": "Na2MnOsO6", "space_group": "I4/m", "property": "optical response and colour of a metal", "method": {"name": "r²SCAN+U (U = 1.7 eV on Mn)", "program": "dft", "known_error": "In our tests on 21 metals, its reflectance near 633 nm missed the measured one by 4 percentage points in the median, but by 19 to 28 in copper, TiN and AuAl₂, and in an earlier test by 38 in VN."}, "notes": ["The spectrum is that of independent particles, without local fields or spin–orbit coupling. The free electrons' damping isn't calculated, but taken as 0.1 eV. The transitions between bands are smeared by 0.1 eV, and their lifetimes, which would smooth peaks and dips, are left out.", "A reflectance is a flat surface's at normal incidence, and the colour is that of its mirror reflection in daylight. They and ε are means over polarisations. The film is free-standing and has that mean ε, and the sunlight is AM1.5G. The sphere is far smaller than the wavelength, and a value for a range is a mean over photon energy.", "These are the figures of the magnetic order that is given, and can change much with that order. The plasma energy and colour can be far off if the moments are false.", "The lowest plasmon is taken as the first energy at which ε₁ rises through zero with an ε₂ under 2, or under 5 if that zero is sharp. The strongest peak of energy loss can lie far higher.", "The remaining notes are on the crystal's structure and ground state.", "r²SCAN+U can choose the wrong magnetic order, or give one to a crystal that really has none."], "caution": "The crystal's structure or ground state is in some doubt; see the notes after the results.", "values": {"unscreened_plasma_energy_of_free_electrons_eV": 2.91, "least_unscreened_plasma_energy_over_polarisations_eV": 2.33, "polarisation_of_plasmon_and_onset": "across c", "lowest_plasmon_eV": 4.22, "interband_onset_eV": null, "width_of_clear_window_above_plasmon_eV": 0.0, "reflectance_percent": {"450 nm": 38, "550 nm": 34, "633 nm": 28, "650 nm": 27}, "permittivity_at_633_nm": {"ε1": 9.3, "ε2": 4.0}, "interband_ε2": {"0.5 eV": 3.3, "0.75 eV": 3.2, "1 eV": 2.5, "1.25 eV": 1.8, "1.5 eV": 2.1, "2 eV": 4.6, "3 eV": 9.1, "5 eV": 2.0}, "colour_CIELAB": {"L*": 64, "a*": -2, "b*": -5, "C*": 6}, "sunlight_absorbed_by_an_opaque_piece_percent": 68, "daylight_through_a_10_nm_film_percent": 47, "width_of_hyperbolic_range_eV": 0.0, "absorption_of_a_small_sphere_in_water_um2_per_um3": {"400 to 700 nm": 13, "700 to 1350 nm": 9.6}, "mean_interband_ε2_from_800_to_2500_nm": 2.5}, "structure": {"cell": {"a": 5.202, "c": 8.065}, "sites": [["Na", "4d", 0, 0.5, 0.25], ["Mn", "2a", 0, 0, 0], ["Os", "2b", 0, 0, 0.5], ["O", "4e", 0, 0, 0.2704], ["O", "8h", 0.1895, 0.3147, 0]], "relaxed_in": "r²SCAN+U (U = 1.7 eV on Mn)", "starting_structure": "a calculated one from the Open Quantum Materials Database"}, "ground_state": {"method": "r²SCAN+U", "program": "dft", "energy_above_hull_meV_per_atom": 52, "magnetic_order": "ferromagnetic"}, "notes_on_the_results": {"notes": ["The free electrons' plasma energy is 2.91 eV (3.2 across c and 2.3 along c). The plasmon is given for light polarised across c, where the crystal conducts best. That polarisation's ε₁ first rises through zero at 1.15 eV, but with an ε₂ of 2.5 that is too damped to count as a plasmon. With such a loss a zero counts only if its width is under a fifth of its energy, and this one's width is 0.28 eV, which depends on the assumed damping. The lowest zero that is sharp, or has little loss, is the plasmon at 4.22 eV. By axis, the lowest plasmons are: 4.22 eV (a zero at 1.15 eV is too damped) across c and 4.56 eV (a zero at 0.80 eV is too damped) along c.", "Up to 8 eV, the mean ε₂ of the transitions between bands has local peaks of 10 at 2.8 eV and 3.4 at 5.6 eV. For light polarised across c, the ε₂ of the transitions between bands is already over 1 at 0.3 eV, the lowest energy that is looked at, so no onset is given. It is over 1 at the plasmon, so no clear window, in which it would stay under 1, opens there.", "At 633 nm, depending on the polarisation, it reflects 29% across c and 26% along c, a contrast of 4 points by the unrounded values.", "Between 0.5 and 5 eV, a small sphere of it in water absorbs with its most prominent peak at 4.08 eV, where its cross-section for each volume is 99 μm² per μm³ and ε is −2.7 + 3.3i for the polarisation that absorbs most. The sphere's plasmon needs ε₁ near −3.5 and a small ε₂.", "From 0.80 eV to 1.14 eV, ε₁ is negative for one polarisation and positive for another, and that is the widest of several such stretches. But to count as hyperbolic it has to be larger in size than ε₂ in both, and no such range is 0.05 eV wide. Within that stretch it comes nearest at 1.03 eV, where ε is −2.3 + 3.1i across c and 2.3 + 3.3i along c.", "The remaining notes are on the crystal's structure and ground state.", "The crystal comes out as a metal with its U, which suits insulators: a U favours moments, and an order of charges or orbitals that would open a gap can be missed."]}, "run_times": {"this_property": ["r²SCAN+U single point with independent-particle optics (10 atoms, 864 k-points, 92 bands, k·p interpolation between the k-points, spin-polarised): 34 s on 16 vCPUs (AMD EPYC)."]}}